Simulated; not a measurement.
{"material": "amorphous Sr₀.₇Sc₀.₃O₁.₁₅ on 4H-SiC", "family": "amorphous insulators on GaN and silicon carbide", "design": {"channel": "4H-SiC", "host": "Sr", "guest": "Sc", "share": 0.3, "nitrogen": 0}, "what": "one periodic stack of amorphous Sr₀.₇Sc₀.₃O₁.₁₅ and 4H-SiC(0001), with two interfaces", "formula": "Sc14Sr32C120H24O65Si120", "method": "Quenched from the melt with the learned potential PET-MAD, and partly relaxed in r²SCAN with the channel's inner planes held. The barriers use this stack's line-up, HSE06 edges for the channel, and dielectric-dependent PBE0 edges for the vibrating glass. The channel is two mirrored halves, whose backs are capped with hydrogen and face each other across a gap.", "check_against_measurements": {"summary": "Barriers for holes were compared with 18 photoemission values from three groups, mostly of simple oxides on GaN. A change of insulator within one group's values was 0.63 eV off, against 1.03 eV for predicting no change, but among the metal oxides alone it was hardly better than predicting no change. Barriers for electrons failed the same check (1.6 eV off, no better than no change), and oxynitrides, the interface's own dipole and the other properties are unchecked.", "properties": {"barrier for holes": {"bar": "missed, with an error in a change of 0.63 eV, where 0.5 was allowed and predicting no change gives 1.03", "least_change_taken_as_resolved": "0.65 eV"}}, "failed": {"barrier for electrons": "an error in a change of 1.63 eV, against a bar of 0.50 and 1.60 for predicting no change"}}, "known_limit": "Against 12 measured cases on GaN and SiC, ten of this method's conduction edges were within about 0.8 eV, as often high as low. MgO's was about 3 eV too low, and that of an oxide of Al and Ti 1.5 eV too high. So a change in the barrier for electrons between insulators was no better than predicting none.", "caveats": ["By our own rule, a cell is partly crystallised if its cations' strongest Bragg peak is over half a perfect crystal's. Glassy ones have 0.15 to 0.4 of it, and some lie between.", "The hybrid's gaps of these glasses can miss those of real films by about 2 eV either way. Silica's is 9.9 eV against a measured 8.9 (Afanas'ev and Stesmans, 2000), and MgO's barriers on GaN are 2.3 eV for holes and 0.1 for electrons, against a measured 1.2 and 2.8 (Supardan and colleagues, 2019)."], "quench_ps": 13.8, "partly_crystallised": false, "strongest_bragg_peak_of_the_cations": 0.234, "barriers_ev": {"electrons": -1.086, "holes": 2.753}, "r2scan_gap_at_one_k_point_ev": 0.356, "largest_force_left_ev_angstrom": 0.059, "structure_from_learned_potential": {"lattice_angstrom": [[9.228, 5.328, 0.0], [-9.228, 5.328, 0.0], [0.0, 0.0, 54.865]], "sites_fractional": [["Si", 0.9996, 0.4987, 0.5013], ["Si", 0.1619, 0.8325, 0.5014], ["Si", 0.0018, 0.0029, 0.5006], ["Si", 0.1743, 0.3384, 0.5012], ["Si", 0.3297, 0.6653, 0.499], ["Si", 0.3333, 0.1657, 0.5011], ["Si", 0.4983, 0.5049, 0.5006], ["Si", 0.6636, 0.8338, 0.49], ["Si", 0.5002, 0.002, 0.5001], ["Si", 0.6698, 0.3395, 0.5005], ["Si", 0.8333, 0.673, 0.5004], ["Si", 0.8311, 0.166, 0.5009], ["C", 0.1641, 0.667, 0.4885], ["C", 0.3318, 0.9986, 0.4887], ["C", 0.1678, 0.1687, 0.4888], ["C", 0.3347, 0.5027, 0.4875], ["C", 0.4967, 0.8341, 0.4871], ["C", 0.5, 0.337, 0.4892], ["C", 0.6651, 0.6666, 0.4873], ["C", 0.833, 0.0011, 0.4879], ["C", 0.6672, 0.1693, 0.4885], ["C", 0.8354, 0.5053, 0.4887], ["C", 0.9995, 0.8364, 0.4883], ["C", 0.0008, 0.3316, 0.4893], ["Si", 0.1652, 0.6663, 0.4542], ["Si", 0.3327, 1.0, 0.4543], ["Si", 0.1673, 0.1671, 0.4543], ["Si", 0.3328, 0.4993, 0.4537], ["Si", 0.498, 0.8335, 0.4525], ["Si", 0.4994, 0.3335, 0.4545], ["Si", 0.6663, 0.6649, 0.4527], ["Si", 0.8349, 0.0018, 0.4529], ["Si", 0.6669, 0.168, 0.4542], ["Si", 0.8344, 0.5011, 0.4543], ["Si", 0.0008, 0.8339, 0.4541], ["Si", 0.0002, 0.3334, 0.4546], ["C", 0.1667, 0.5, 0.4422], ["C", 0.3333, 0.8333, 0.4422], ["C", 0.1667, 1.0, 0.4422], ["C", 0.3333, 0.3333, 0.4422], ["C", 0.5, 0.6667, 0.4422], ["C", 0.5, 0.1667, 0.4422], ["C", 0.6667, 0.5, 0.4422], ["C", 0.8333, 0.8333, 0.4422], ["C", 0.6667, 1.0, 0.4422], ["C", 0.8333, 0.3333, 0.4422], ["C", 0.0, 0.6667, 0.4422], ["C", 0.0, 0.1667, 0.4422], ["Si", 0.1667, 0.5, 0.4077], ["Si", 0.3333, 0.8333, 0.4077], ["Si", 0.1667, 1.0, 0.4077], ["Si", 0.3333, 0.3333, 0.4077], ["Si", 0.5, 0.6667, 0.4077], ["Si", 0.5, 0.1667, 0.4077], ["Si", 0.6667, 0.5, 0.4077], ["Si", 0.8333, 0.8333, 0.4077], ["Si", 0.6667, 1.0, 0.4077], ["Si", 0.8333, 0.3333, 0.4077], ["Si", 0.0, 0.6667, 0.4077], ["Si", 0.0, 0.1667, 0.4077], ["C", 0.1667, 0.6667, 0.3962], ["C", 0.3333, 0.0, 0.3962], ["C", 0.1667, 0.1667, 0.3962], ["C", 0.3333, 0.5, 0.3962], ["C", 0.5, 0.8333, 0.3962], ["C", 0.5, 0.3333, 0.3962], ["C", 0.6667, 0.6667, 0.3962], ["C", 0.8333, 0.0, 0.3962], ["C", 0.6667, 0.1667, 0.3962], ["C", 0.8333, 0.5, 0.3962], ["C", 0.0, 0.8333, 0.3962], ["C", 0.0, 0.3333, 0.3962], ["Si", 0.1667, 0.6667, 0.3618], ["Si", 0.3333, 0.0, 0.3618], ["Si", 0.1667, 0.1667, 0.3618], ["Si", 0.3333, 0.5, 0.3618], ["Si", 0.5, 0.8333, 0.3618], ["Si", 0.5, 0.3333, 0.3618], ["Si", 0.6667, 0.6667, 0.3618], ["Si", 0.8333, 0.0, 0.3618], ["Si", 0.6667, 0.1667, 0.3618], ["Si", 0.8333, 0.5, 0.3618], ["Si", 0.0, 0.8333, 0.3618], ["Si", 0.0, 0.3333, 0.3618], ["C", 1.0, 0.5, 0.3504], ["C", 0.1667, 0.8333, 0.3504], ["C", 0.0, 0.0, 0.3504], ["C", 0.1667, 0.3333, 0.3504], ["C", 0.3333, 0.6667, 0.3504], ["C", 0.3333, 0.1667, 0.3504], ["C", 0.5, 0.5, 0.3504], ["C", 0.6667, 0.8333, 0.3504], ["C", 0.5, 1.0, 0.3504], ["C", 0.6667, 0.3333, 0.3504], ["C", 0.8333, 0.6667, 0.3504], ["C", 0.8333, 0.1667, 0.3504], ["Si", 1.0, 0.5, 0.3159], ["Si", 0.1667, 0.8333, 0.3159], ["Si", 0.0, 0.0, 0.3159], ["Si", 0.1667, 0.3333, 0.3159], ["Si", 0.3333, 0.6667, 0.3159], ["Si", 0.3333, 0.1667, 0.3159], ["Si", 0.5, 0.5, 0.3159], ["Si", 0.6667, 0.8333, 0.3159], ["Si", 0.5, 1.0, 0.3159], ["Si", 0.6667, 0.3333, 0.3159], ["Si", 0.8333, 0.6667, 0.3159], ["Si", 0.8333, 0.1667, 0.3159], ["C", 0.1667, 0.6667, 0.3044], ["C", 0.3333, 0.0, 0.3044], ["C", 0.1667, 0.1667, 0.3044], ["C", 0.3333, 0.5, 0.3044], ["C", 0.5, 0.8333, 0.3044], ["C", 0.5, 0.3333, 0.3044], ["C", 0.6667, 0.6667, 0.3044], ["C", 0.8333, 0.0, 0.3044], ["C", 0.6667, 0.1667, 0.3044], ["C", 0.8333, 0.5, 0.3044], ["C", 0.0, 0.8333, 0.3044], ["C", 0.0, 0.3333, 0.3044], ["H", 0.1667, 0.6667, 0.2849], ["H", 0.3333, 0.0, 0.2849], ["H", 0.1667, 0.1667, 0.2849], ["H", 0.3333, 0.5, 0.2849], ["H", 0.5, 0.8333, 0.2849], ["H", 0.5, 0.3333, 0.2849], ["H", 0.6667, 0.6667, 0.2849], ["H", 0.8333, 0.0, 0.2849], ["H", 0.6667, 0.1667, 0.2849], ["H", 0.8333, 0.5, 0.2849], ["H", 0.0, 0.8333, 0.2849], ["H", 0.0, 0.3333, 0.2849], ["Si", 0.0031, 0.5027, 0.9988], ["Si", 0.1677, 0.8325, 0.0086], ["Si", 0.0005, 0.999, 0.9985], ["Si", 0.1681, 0.3373, 1.0], ["Si", 0.3394, 0.6705, 0.9988], ["Si", 0.3266, 0.1647, 0.9994], ["Si", 0.5017, 0.4998, 0.0001], ["Si", 0.6704, 0.8381, 0.9995], ["Si", 0.4948, 0.0007, 0.9988], ["Si", 0.6665, 0.3331, 0.9984], ["Si", 0.8339, 0.6626, 1.0], ["Si", 0.8334, 0.1682, 0.9976], ["C", 0.1709, 0.6668, 0.0118], ["C", 0.332, 0.0022, 0.0127], ["C", 0.1637, 0.1669, 0.0114], ["C", 0.3365, 0.5031, 0.0115], ["C", 0.502, 0.8368, 0.011], ["C", 0.498, 0.3311, 0.0108], ["C", 0.6687, 0.6678, 0.0112], ["C", 0.8364, 0.0023, 0.0109], ["C", 0.6648, 0.1659, 0.0103], ["C", 0.8342, 0.4984, 0.0114], ["C", 0.9992, 0.8319, 0.0117], ["C", 0.0001, 0.3355, 0.0109], ["Si", 0.1675, 0.6653, 0.0466], ["Si", 0.3345, 0.0017, 0.0469], ["Si", 0.1657, 0.1671, 0.0455], ["Si", 0.3343, 0.5007, 0.0456], ["Si", 0.501, 0.8342, 0.0454], ["Si", 0.4996, 0.333, 0.0454], ["Si", 0.6666, 0.6665, 0.0456], ["Si", 0.8341, 0.0013, 0.0452], ["Si", 0.6669, 0.1666, 0.0449], ["Si", 0.8328, 0.4986, 0.0455], ["Si", 0.9987, 0.8333, 0.0466], ["Si", 0.9991, 0.333, 0.0452], ["C", 0.1667, 0.5, 0.0573], ["C", 0.3333, 0.8333, 0.0573], ["C", 0.1667, 1.0, 0.0573], ["C", 0.3333, 0.3333, 0.0573], ["C", 0.5, 0.6667, 0.0573], ["C", 0.5, 0.1667, 0.0573], ["C", 0.6667, 0.5, 0.0573], ["C", 0.8333, 0.8333, 0.0573], ["C", 0.6667, 1.0, 0.0573], ["C", 0.8333, 0.3333, 0.0573], ["C", 0.0, 0.6667, 0.0573], ["C", 0.0, 0.1667, 0.0573], ["Si", 0.1667, 0.5, 0.0918], ["Si", 0.3333, 0.8333, 0.0918], ["Si", 0.1667, 1.0, 0.0918], ["Si", 0.3333, 0.3333, 0.0918], ["Si", 0.5, 0.6667, 0.0918], ["Si", 0.5, 0.1667, 0.0918], ["Si", 0.6667, 0.5, 0.0918], ["Si", 0.8333, 0.8333, 0.0918], ["Si", 0.6667, 1.0, 0.0918], ["Si", 0.8333, 0.3333, 0.0918], ["Si", 0.0, 0.6667, 0.0918], ["Si", 0.0, 0.1667, 0.0918], ["C", 0.1667, 0.6667, 0.1033], ["C", 0.3333, 0.0, 0.1033], ["C", 0.1667, 0.1667, 0.1033], ["C", 0.3333, 0.5, 0.1033], ["C", 0.5, 0.8333, 0.1033], ["C", 0.5, 0.3333, 0.1033], ["C", 0.6667, 0.6667, 0.1033], ["C", 0.8333, 0.0, 0.1033], ["C", 0.6667, 0.1667, 0.1033], ["C", 0.8333, 0.5, 0.1033], ["C", 0.0, 0.8333, 0.1033], ["C", 0.0, 0.3333, 0.1033], ["Si", 0.1667, 0.6667, 0.1377], ["Si", 0.3333, 0.0, 0.1377], ["Si", 0.1667, 0.1667, 0.1377], ["Si", 0.3333, 0.5, 0.1377], ["Si", 0.5, 0.8333, 0.1377], ["Si", 0.5, 0.3333, 0.1377], ["Si", 0.6667, 0.6667, 0.1377], ["Si", 0.8333, 0.0, 0.1377], ["Si", 0.6667, 0.1667, 0.1377], ["Si", 0.8333, 0.5, 0.1377], ["Si", 0.0, 0.8333, 0.1377], ["Si", 0.0, 0.3333, 0.1377], ["C", 1.0, 0.5, 0.1491], ["C", 0.1667, 0.8333, 0.1491], ["C", 0.0, 0.0, 0.1491], ["C", 0.1667, 0.3333, 0.1491], ["C", 0.3333, 0.6667, 0.1491], ["C", 0.3333, 0.1667, 0.1491], ["C", 0.5, 0.5, 0.1491], ["C", 0.6667, 0.8333, 0.1491], ["C", 0.5, 1.0, 0.1491], ["C", 0.6667, 0.3333, 0.1491], ["C", 0.8333, 0.6667, 0.1491], ["C", 0.8333, 0.1667, 0.1491], ["Si", 1.0, 0.5, 0.1836], ["Si", 0.1667, 0.8333, 0.1836], ["Si", 0.0, 0.0, 0.1836], ["Si", 0.1667, 0.3333, 0.1836], ["Si", 0.3333, 0.6667, 0.1836], ["Si", 0.3333, 0.1667, 0.1836], ["Si", 0.5, 0.5, 0.1836], ["Si", 0.6667, 0.8333, 0.1836], ["Si", 0.5, 1.0, 0.1836], ["Si", 0.6667, 0.3333, 0.1836], ["Si", 0.8333, 0.6667, 0.1836], ["Si", 0.8333, 0.1667, 0.1836], ["C", 0.1667, 0.6667, 0.1951], ["C", 0.3333, 0.0, 0.1951], ["C", 0.1667, 0.1667, 0.1951], ["C", 0.3333, 0.5, 0.1951], ["C", 0.5, 0.8333, 0.1951], ["C", 0.5, 0.3333, 0.1951], ["C", 0.6667, 0.6667, 0.1951], ["C", 0.8333, 0.0, 0.1951], ["C", 0.6667, 0.1667, 0.1951], ["C", 0.8333, 0.5, 0.1951], ["C", 0.0, 0.8333, 0.1951], ["C", 0.0, 0.3333, 0.1951], ["H", 0.1667, 0.6667, 0.2146], ["H", 0.3333, 0.0, 0.2146], ["H", 0.1667, 0.1667, 0.2146], ["H", 0.3333, 0.5, 0.2146], ["H", 0.5, 0.8333, 0.2146], ["H", 0.5, 0.3333, 0.2146], ["H", 0.6667, 0.6667, 0.2146], ["H", 0.8333, 0.0, 0.2146], ["H", 0.6667, 0.1667, 0.2146], ["H", 0.8333, 0.5, 0.2146], ["H", 0.0, 0.8333, 0.2146], ["H", 0.0, 0.3333, 0.2146], ["Sr", 0.4713, 0.2602, 0.9404], ["Sr", 0.3284, 0.007, 0.8221], ["O", 0.678, 0.3477, 0.5298], ["O", 0.7193, 0.4455, 0.5846], ["Sr", 0.0181, 0.1665, 0.944], ["O", 0.5076, 0.5307, 0.5302], ["O", 0.6297, 0.8197, 0.6663], ["O", 0.5156, 0.186, 0.7294], ["Sr", 0.5219, 0.8887, 0.9401], ["Sr", 0.7447, 0.856, 0.5464], ["Sr", 0.5555, 0.2453, 0.6724], ["O", 0.0842, 0.8274, 0.6501], ["Sr", 0.7842, 0.3336, 0.6142], ["Sc", 0.6001, 0.6077, 0.6617], ["Sc", 0.9204, 0.0587, 0.6009], ["O", 0.0066, 0.9807, 0.9694], ["O", 0.0946, 0.8114, 0.5974], ["O", 0.2026, 0.2337, 0.7036], ["Sr", 0.2276, 0.3992, 0.6107], ["O", 0.842, 0.8556, 0.5897], ["O", 0.5218, 0.7522, 0.5711], ["O", 0.6756, 0.8389, 0.9699], ["O", 0.5189, 0.8622, 0.7325], ["O", 0.6392, 0.8383, 0.8849], ["Sc", 0.545, 0.95, 0.6609], ["O", 0.322, 0.3627, 0.9236], ["O", 0.9308, 0.1277, 0.9003], ["O", 0.4338, 0.5311, 0.6903], ["Sr", 0.5443, 0.5691, 0.8944], ["O", 0.4569, 0.993, 0.9704], ["Sr", 0.8539, 0.4916, 0.9426], ["O", 0.9561, 0.2314, 0.7229], ["Sr", 0.7038, 0.084, 0.8836], ["Sr", 0.92, 0.6077, 0.5575], ["O", 0.4403, 0.0422, 0.5845], ["O", 0.5929, 0.1159, 0.6385], ["O", 0.505, 0.987, 0.5291], ["O", 0.5085, 0.5036, 0.9697], ["O", 0.182, 0.3501, 0.9706], ["Sr", 0.9138, 0.1018, 0.6725], ["O", 0.0279, 0.5203, 0.6323], ["Sr", 0.5612, 0.9273, 0.6024], ["Sc", 0.1597, 0.6754, 0.6101], ["Sc", 0.1227, 0.4077, 0.7079], ["O", 0.3526, 0.7935, 0.6297], ["O", 0.185, 0.5668, 0.5824], ["O", 0.3229, 0.1741, 0.6603], ["Sr", 0.2534, 0.6342, 0.665], ["O", 0.5136, 0.6633, 0.9307], ["O", 0.3391, 0.6723, 0.5281], ["Sr", 0.3248, 0.8291, 0.5567], ["Sr", 0.3988, 0.3919, 0.7292], ["O", 0.7768, 0.6578, 0.9205], ["O", 0.1042, 0.1815, 0.5862], ["Sc", 0.332, 0.0612, 0.7526], ["O", 0.146, 0.8267, 0.531], ["O", 0.3746, 0.9002, 0.6811], ["O", 0.9584, 0.0167, 0.6346], ["Sr", 0.1876, 0.2599, 0.8877], ["Sr", 0.6626, 0.7999, 0.7095], ["Sc", 0.3454, 0.5054, 0.9492], ["Sr", 0.9181, 0.5928, 0.6664], ["O", 0.3819, 0.9526, 0.8605], ["O", 0.2546, 0.5026, 0.7356], ["O", 0.215, 0.1565, 0.7526], ["O", 0.3054, 0.83, 0.914], ["O", 0.805, 0.1526, 0.5912], ["Sr", 0.7873, 0.3103, 0.7185], ["Sr", 0.2881, 0.7259, 0.7508], ["O", 0.7704, 0.6582, 0.6374], ["O", 0.1788, 0.0252, 0.9083], ["O", 0.3978, 0.4475, 0.5809], ["O", 0.817, 0.689, 0.5293], ["Sr", 0.8851, 0.886, 0.8963], ["Sr", 0.3715, 0.7293, 0.8776], ["O", 0.8385, 0.6647, 0.9704], ["O", 0.0149, 0.5098, 0.7001], ["O", 0.0229, 0.5296, 0.9701], ["Sc", 0.9518, 0.8264, 0.6241], ["O", 0.9882, 0.0053, 0.5297], ["Sr", 0.0194, 0.3132, 0.5563], ["O", 0.8376, 0.1688, 0.9685], ["Sc", 0.3762, 0.5623, 0.5546], ["O", 0.9982, 0.4901, 0.5306], ["O", 0.5415, 0.1352, 0.9086], ["O", 0.4299, 0.4875, 0.6407], ["Sc", 0.4759, 0.9878, 0.7134], ["O", 0.6756, 0.4931, 0.6822], ["Sc", 0.054, 0.1158, 0.7283], ["Sr", 0.6249, 0.6037, 0.5996], ["Sr", 0.4985, 0.3391, 0.5568], ["O", 0.1276, 0.3607, 0.6685], ["Sc", 0.6824, 0.6825, 0.9509], ["O", 0.3074, 0.1408, 0.9705], ["O", 0.663, 0.0941, 0.6898], ["O", 0.6672, 0.342, 0.9691], ["O", 0.3308, 0.9496, 0.7819], ["Sc", 0.3444, 0.9996, 0.8951], ["Sr", 0.1778, 0.9061, 0.9491], ["Sr", 0.149, 0.0185, 0.5593], ["O", 0.3416, 0.6711, 0.9695], ["Sc", 0.304, 0.3469, 0.67], ["O", 0.3326, 0.1576, 0.5304], ["Sr", 0.1719, 0.9666, 0.6868], ["Sr", 0.3172, 0.0231, 0.6238], ["O", 0.2666, 0.9107, 0.7276], ["Sr", 0.6561, 0.1664, 0.5563], ["O", 0.204, 0.3595, 0.5303], ["O", 0.3284, 0.4956, 0.8729], ["O", 0.9321, 0.9485, 0.7069], ["O", 0.8233, 0.1434, 0.5303]]}, "structure_after_r2scan": {"lattice_angstrom": [[9.228, 5.328, 0.0], [-9.228, 5.328, 0.0], [0.0, 0.0, 54.865]], "sites_fractional": [["Si", 0.0007, 0.4963, 0.501], ["Si", 0.1621, 0.8302, 0.5009], ["Si", 0.0016, 0.0012, 0.5003], ["Si", 0.1751, 0.3368, 0.5007], ["Si", 0.3303, 0.6637, 0.4985], ["Si", 0.3326, 0.1631, 0.5006], ["Si", 0.4993, 0.5031, 0.4998], ["Si", 0.6639, 0.8327, 0.4903], ["Si", 0.4991, 0.9997, 0.4998], ["Si", 0.6706, 0.3371, 0.5003], ["Si", 0.8346, 0.6708, 0.5001], ["Si", 0.8301, 0.1633, 0.5004], ["C", 0.1645, 0.6652, 0.4884], ["C", 0.3314, 0.9968, 0.4886], ["C", 0.1679, 0.1671, 0.4887], ["C", 0.3352, 0.5012, 0.4873], ["C", 0.4971, 0.8328, 0.4871], ["C", 0.5003, 0.3347, 0.4893], ["C", 0.6664, 0.666, 0.4874], ["C", 0.8334, 0.9996, 0.4877], ["C", 0.6665, 0.1673, 0.4885], ["C", 0.8361, 0.5033, 0.4888], ["C", 0.9999, 0.835, 0.4882], ["C", 0.001, 0.3296, 0.4893], ["Si", 0.1653, 0.6659, 0.4541], ["Si", 0.3326, 0.9996, 0.4542], ["Si", 0.1672, 0.1666, 0.4542], ["Si", 0.3328, 0.4991, 0.4535], ["Si", 0.4983, 0.8333, 0.4525], ["Si", 0.4994, 0.3331, 0.4544], ["Si", 0.6666, 0.6652, 0.4526], ["Si", 0.8346, 0.0011, 0.4528], ["Si", 0.6666, 0.1676, 0.4541], ["Si", 0.8347, 0.5009, 0.4543], ["Si", 0.0009, 0.8337, 0.454], ["Si", 0.0002, 0.3329, 0.4545], ["C", 0.1667, 0.5, 0.4422], ["C", 0.3333, 0.8333, 0.4422], ["C", 0.1667, 1.0, 0.4422], ["C", 0.3333, 0.3333, 0.4422], ["C", 0.5, 0.6667, 0.4422], ["C", 0.5, 0.1667, 0.4422], ["C", 0.6667, 0.5, 0.4422], ["C", 0.8333, 0.8333, 0.4422], ["C", 0.6667, 1.0, 0.4422], ["C", 0.8333, 0.3333, 0.4422], ["C", 0.0, 0.6667, 0.4422], ["C", 0.0, 0.1667, 0.4422], ["Si", 0.1667, 0.5, 0.4077], ["Si", 0.3333, 0.8333, 0.4077], ["Si", 0.1667, 1.0, 0.4077], ["Si", 0.3333, 0.3333, 0.4077], ["Si", 0.5, 0.6667, 0.4077], ["Si", 0.5, 0.1667, 0.4077], ["Si", 0.6667, 0.5, 0.4077], ["Si", 0.8333, 0.8333, 0.4077], ["Si", 0.6667, 1.0, 0.4077], ["Si", 0.8333, 0.3333, 0.4077], ["Si", 0.0, 0.6667, 0.4077], ["Si", 0.0, 0.1667, 0.4077], ["C", 0.1667, 0.6667, 0.3962], ["C", 0.3333, 0.0, 0.3962], ["C", 0.1667, 0.1667, 0.3962], ["C", 0.3333, 0.5, 0.3962], ["C", 0.5, 0.8333, 0.3962], ["C", 0.5, 0.3333, 0.3962], ["C", 0.6667, 0.6667, 0.3962], ["C", 0.8333, 0.0, 0.3962], ["C", 0.6667, 0.1667, 0.3962], ["C", 0.8333, 0.5, 0.3962], ["C", 0.0, 0.8333, 0.3962], ["C", 0.0, 0.3333, 0.3962], ["Si", 0.1667, 0.6667, 0.3618], ["Si", 0.3333, 0.0, 0.3618], ["Si", 0.1667, 0.1667, 0.3618], ["Si", 0.3333, 0.5, 0.3618], ["Si", 0.5, 0.8333, 0.3618], ["Si", 0.5, 0.3333, 0.3618], ["Si", 0.6667, 0.6667, 0.3618], ["Si", 0.8333, 0.0, 0.3618], ["Si", 0.6667, 0.1667, 0.3618], ["Si", 0.8333, 0.5, 0.3618], ["Si", 0.0, 0.8333, 0.3618], ["Si", 0.0, 0.3333, 0.3618], ["C", 1.0, 0.5, 0.3504], ["C", 0.1667, 0.8333, 0.3504], ["C", 0.0, 0.0, 0.3504], ["C", 0.1667, 0.3333, 0.3504], ["C", 0.3333, 0.6667, 0.3504], ["C", 0.3333, 0.1667, 0.3504], ["C", 0.5, 0.5, 0.3504], ["C", 0.6667, 0.8333, 0.3504], ["C", 0.5, 1.0, 0.3504], ["C", 0.6667, 0.3333, 0.3504], ["C", 0.8333, 0.6667, 0.3504], ["C", 0.8333, 0.1667, 0.3504], ["Si", 1.0, 0.5, 0.3159], ["Si", 0.1667, 0.8333, 0.3159], ["Si", 0.0, 0.0, 0.3159], ["Si", 0.1667, 0.3333, 0.3159], ["Si", 0.3333, 0.6667, 0.3159], ["Si", 0.3333, 0.1667, 0.3159], ["Si", 0.5, 0.5, 0.3159], ["Si", 0.6667, 0.8333, 0.3159], ["Si", 0.5, 1.0, 0.3159], ["Si", 0.6667, 0.3333, 0.3159], ["Si", 0.8333, 0.6667, 0.3159], ["Si", 0.8333, 0.1667, 0.3159], ["C", 0.1667, 0.6667, 0.3044], ["C", 0.3333, 0.0, 0.3044], ["C", 0.1667, 0.1667, 0.3044], ["C", 0.3333, 0.5, 0.3044], ["C", 0.5, 0.8333, 0.3044], ["C", 0.5, 0.3333, 0.3044], ["C", 0.6667, 0.6667, 0.3044], ["C", 0.8333, 0.0, 0.3044], ["C", 0.6667, 0.1667, 0.3044], ["C", 0.8333, 0.5, 0.3044], ["C", 0.0, 0.8333, 0.3044], ["C", 0.0, 0.3333, 0.3044], ["H", 0.1667, 0.6667, 0.2849], ["H", 0.3333, 0.0, 0.2849], ["H", 0.1667, 0.1667, 0.2849], ["H", 0.3333, 0.5, 0.2849], ["H", 0.5, 0.8333, 0.2849], ["H", 0.5, 0.3333, 0.2849], ["H", 0.6667, 0.6667, 0.2849], ["H", 0.8333, 0.0, 0.2849], ["H", 0.6667, 0.1667, 0.2849], ["H", 0.8333, 0.5, 0.2849], ["H", 0.0, 0.8333, 0.2849], ["H", 0.0, 0.3333, 0.2849], ["Si", 0.0029, 0.5026, 0.999], ["Si", 0.1688, 0.8321, 0.0086], ["Si", 0.997, 0.0001, 0.9992], ["Si", 0.166, 0.3343, 1.0], ["Si", 0.3372, 0.6664, 0.9989], ["Si", 0.3217, 0.1589, 0.9996], ["Si", 0.5011, 0.4976, 0.0006], ["Si", 0.6683, 0.8369, 0.9991], ["Si", 0.4967, 0.0018, 0.9989], ["Si", 0.6654, 0.3325, 0.9989], ["Si", 0.8351, 0.6636, 0.9999], ["Si", 0.8303, 0.1694, 0.9984], ["C", 0.1703, 0.6658, 0.0118], ["C", 0.333, 0.0008, 0.0127], ["C", 0.1619, 0.1656, 0.0116], ["C", 0.3349, 0.5001, 0.0114], ["C", 0.5005, 0.8352, 0.0105], ["C", 0.4955, 0.328, 0.0107], ["C", 0.6687, 0.6676, 0.0109], ["C", 0.8327, 0.0017, 0.0109], ["C", 0.6639, 0.1665, 0.0109], ["C", 0.8337, 0.4987, 0.0112], ["C", 0.0002, 0.833, 0.0114], ["C", 0.9996, 0.3349, 0.0109], ["Si", 0.1676, 0.6655, 0.0467], ["Si", 0.3345, 0.0012, 0.047], ["Si", 0.1654, 0.167, 0.0457], ["Si", 0.3339, 0.5001, 0.0457], ["Si", 0.5008, 0.8339, 0.0452], ["Si", 0.4987, 0.332, 0.0454], ["Si", 0.6667, 0.6665, 0.0455], ["Si", 0.8333, 0.0012, 0.0453], ["Si", 0.6665, 0.1665, 0.0452], ["Si", 0.8327, 0.4986, 0.0455], ["Si", 0.9992, 0.8335, 0.0467], ["Si", 0.9991, 0.333, 0.0453], ["C", 0.1667, 0.5, 0.0573], ["C", 0.3333, 0.8333, 0.0573], ["C", 0.1667, 1.0, 0.0573], ["C", 0.3333, 0.3333, 0.0573], ["C", 0.5, 0.6667, 0.0573], ["C", 0.5, 0.1667, 0.0573], ["C", 0.6667, 0.5, 0.0573], ["C", 0.8333, 0.8333, 0.0573], ["C", 0.6667, 1.0, 0.0573], ["C", 0.8333, 0.3333, 0.0573], ["C", 0.0, 0.6667, 0.0573], ["C", 0.0, 0.1667, 0.0573], ["Si", 0.1667, 0.5, 0.0918], ["Si", 0.3333, 0.8333, 0.0918], ["Si", 0.1667, 1.0, 0.0918], ["Si", 0.3333, 0.3333, 0.0918], ["Si", 0.5, 0.6667, 0.0918], ["Si", 0.5, 0.1667, 0.0918], ["Si", 0.6667, 0.5, 0.0918], ["Si", 0.8333, 0.8333, 0.0918], ["Si", 0.6667, 1.0, 0.0918], ["Si", 0.8333, 0.3333, 0.0918], ["Si", 0.0, 0.6667, 0.0918], ["Si", 0.0, 0.1667, 0.0918], ["C", 0.1667, 0.6667, 0.1033], ["C", 0.3333, 0.0, 0.1033], ["C", 0.1667, 0.1667, 0.1033], ["C", 0.3333, 0.5, 0.1033], ["C", 0.5, 0.8333, 0.1033], ["C", 0.5, 0.3333, 0.1033], ["C", 0.6667, 0.6667, 0.1033], ["C", 0.8333, 0.0, 0.1033], ["C", 0.6667, 0.1667, 0.1033], ["C", 0.8333, 0.5, 0.1033], ["C", 0.0, 0.8333, 0.1033], ["C", 0.0, 0.3333, 0.1033], ["Si", 0.1667, 0.6667, 0.1377], ["Si", 0.3333, 0.0, 0.1377], ["Si", 0.1667, 0.1667, 0.1377], ["Si", 0.3333, 0.5, 0.1377], ["Si", 0.5, 0.8333, 0.1377], ["Si", 0.5, 0.3333, 0.1377], ["Si", 0.6667, 0.6667, 0.1377], ["Si", 0.8333, 0.0, 0.1377], ["Si", 0.6667, 0.1667, 0.1377], ["Si", 0.8333, 0.5, 0.1377], ["Si", 0.0, 0.8333, 0.1377], ["Si", 0.0, 0.3333, 0.1377], ["C", 1.0, 0.5, 0.1491], ["C", 0.1667, 0.8333, 0.1491], ["C", 0.0, 0.0, 0.1491], ["C", 0.1667, 0.3333, 0.1491], ["C", 0.3333, 0.6667, 0.1491], ["C", 0.3333, 0.1667, 0.1491], ["C", 0.5, 0.5, 0.1491], ["C", 0.6667, 0.8333, 0.1491], ["C", 0.5, 1.0, 0.1491], ["C", 0.6667, 0.3333, 0.1491], ["C", 0.8333, 0.6667, 0.1491], ["C", 0.8333, 0.1667, 0.1491], ["Si", 1.0, 0.5, 0.1836], ["Si", 0.1667, 0.8333, 0.1836], ["Si", 0.0, 0.0, 0.1836], ["Si", 0.1667, 0.3333, 0.1836], ["Si", 0.3333, 0.6667, 0.1836], ["Si", 0.3333, 0.1667, 0.1836], ["Si", 0.5, 0.5, 0.1836], ["Si", 0.6667, 0.8333, 0.1836], ["Si", 0.5, 1.0, 0.1836], ["Si", 0.6667, 0.3333, 0.1836], ["Si", 0.8333, 0.6667, 0.1836], ["Si", 0.8333, 0.1667, 0.1836], ["C", 0.1667, 0.6667, 0.1951], ["C", 0.3333, 0.0, 0.1951], ["C", 0.1667, 0.1667, 0.1951], ["C", 0.3333, 0.5, 0.1951], ["C", 0.5, 0.8333, 0.1951], ["C", 0.5, 0.3333, 0.1951], ["C", 0.6667, 0.6667, 0.1951], ["C", 0.8333, 0.0, 0.1951], ["C", 0.6667, 0.1667, 0.1951], ["C", 0.8333, 0.5, 0.1951], ["C", 0.0, 0.8333, 0.1951], ["C", 0.0, 0.3333, 0.1951], ["H", 0.1667, 0.6667, 0.2146], ["H", 0.3333, 0.0, 0.2146], ["H", 0.1667, 0.1667, 0.2146], ["H", 0.3333, 0.5, 0.2146], ["H", 0.5, 0.8333, 0.2146], ["H", 0.5, 0.3333, 0.2146], ["H", 0.6667, 0.6667, 0.2146], ["H", 0.8333, 0.0, 0.2146], ["H", 0.6667, 0.1667, 0.2146], ["H", 0.8333, 0.5, 0.2146], ["H", 0.0, 0.8333, 0.2146], ["H", 0.0, 0.3333, 0.2146], ["Sr", 0.4702, 0.2149, 0.9429], ["Sr", 0.3143, 0.9702, 0.8211], ["O", 0.6809, 0.344, 0.5298], ["O", 0.7172, 0.4257, 0.5848], ["Sr", 0.9908, 0.1611, 0.9454], ["O", 0.511, 0.5276, 0.5296], ["O", 0.6324, 0.7972, 0.6673], ["O", 0.5313, 0.1651, 0.7301], ["Sr", 0.486, 0.8552, 0.9413], ["Sr", 0.7433, 0.8452, 0.5458], ["Sr", 0.5716, 0.2321, 0.6721], ["O", 0.0776, 0.8098, 0.6528], ["Sr", 0.789, 0.3165, 0.614], ["Sc", 0.5924, 0.5852, 0.6619], ["Sc", 0.9199, 0.0408, 0.6009], ["O", 0.9916, 0.9826, 0.9697], ["O", 0.0954, 0.7989, 0.6003], ["O", 0.21, 0.2123, 0.7032], ["Sr", 0.2287, 0.3853, 0.6094], ["O", 0.8388, 0.8365, 0.5905], ["O", 0.5187, 0.7429, 0.5701], ["O", 0.6707, 0.8346, 0.9691], ["O", 0.5426, 0.8446, 0.7323], ["O", 0.6335, 0.8114, 0.8814], ["Sc", 0.5385, 0.9189, 0.6595], ["O", 0.3386, 0.3476, 0.9241], ["O", 0.9185, 0.1096, 0.901], ["O", 0.4058, 0.502, 0.6884], ["Sr", 0.5373, 0.5363, 0.8966], ["O", 0.4695, 0.004, 0.97], ["Sr", 0.8527, 0.4845, 0.9436], ["O", 0.9768, 0.216, 0.7244], ["Sr", 0.6887, 0.0521, 0.8855], ["Sr", 0.9172, 0.5935, 0.5568], ["O", 0.4388, 0.0253, 0.5852], ["O", 0.5956, 0.0942, 0.6389], ["O", 0.4993, 0.9829, 0.529], ["O", 0.5101, 0.5005, 0.9702], ["O", 0.1756, 0.3394, 0.9703], ["Sr", 0.9138, 0.0771, 0.673], ["O", 0.0243, 0.5085, 0.6345], ["Sr", 0.5618, 0.9111, 0.6016], ["Sc", 0.1572, 0.66, 0.6118], ["Sc", 0.1481, 0.389, 0.7083], ["O", 0.3582, 0.7771, 0.6314], ["O", 0.172, 0.5503, 0.5839], ["O", 0.3355, 0.1503, 0.6617], ["Sr", 0.2421, 0.6036, 0.6659], ["O", 0.5088, 0.649, 0.9302], ["O", 0.3381, 0.6669, 0.5278], ["Sr", 0.3212, 0.818, 0.5563], ["Sr", 0.4214, 0.3664, 0.7258], ["O", 0.7744, 0.647, 0.9207], ["O", 0.1028, 0.1664, 0.5861], ["Sc", 0.352, 0.0392, 0.7529], ["O", 0.146, 0.8216, 0.5307], ["O", 0.3821, 0.8775, 0.6821], ["O", 0.956, 0.9982, 0.6347], ["Sr", 0.1822, 0.2352, 0.8914], ["Sr", 0.6797, 0.7732, 0.7097], ["Sc", 0.3456, 0.487, 0.95], ["Sr", 0.9148, 0.5791, 0.6683], ["O", 0.3472, 0.9071, 0.8588], ["O", 0.2791, 0.4794, 0.7362], ["O", 0.2323, 0.131, 0.7519], ["O", 0.2819, 0.7799, 0.9108], ["O", 0.8025, 0.1319, 0.5908], ["Sr", 0.8065, 0.2867, 0.7191], ["Sr", 0.317, 0.7055, 0.7514], ["O", 0.7661, 0.634, 0.6388], ["O", 0.1498, 0.9854, 0.9049], ["O", 0.3992, 0.4406, 0.5801], ["O", 0.8194, 0.6837, 0.5293], ["Sr", 0.8771, 0.8654, 0.8964], ["Sr", 0.3677, 0.6927, 0.8762], ["O", 0.8467, 0.6713, 0.97], ["O", 0.0329, 0.4878, 0.7], ["O", 0.0252, 0.5314, 0.9702], ["Sc", 0.9493, 0.8089, 0.6256], ["O", 0.9872, 0.0034, 0.5297], ["Sr", 0.0172, 0.2989, 0.5552], ["O", 0.8274, 0.1752, 0.9692], ["Sc", 0.3766, 0.5526, 0.5527], ["O", 0.0015, 0.4846, 0.5305], ["O", 0.5115, 0.0887, 0.9072], ["O", 0.4323, 0.4563, 0.6397], ["Sc", 0.4951, 0.9682, 0.7133], ["O", 0.6656, 0.4842, 0.6861], ["Sc", 0.0685, 0.0956, 0.7289], ["Sr", 0.6256, 0.5839, 0.5998], ["Sr", 0.4985, 0.3336, 0.5552], ["O", 0.1215, 0.3254, 0.6666], ["Sc", 0.6778, 0.6748, 0.9515], ["O", 0.2898, 0.1213, 0.9709], ["O", 0.6745, 0.0812, 0.6898], ["O", 0.6662, 0.3425, 0.9694], ["O", 0.3477, 0.9256, 0.7822], ["Sc", 0.3133, 0.9506, 0.8942], ["Sr", 0.1224, 0.884, 0.9513], ["Sr", 0.1486, 0.0092, 0.5581], ["O", 0.338, 0.6575, 0.9694], ["Sc", 0.2994, 0.3173, 0.6679], ["O", 0.3302, 0.1532, 0.5301], ["Sr", 0.1856, 0.946, 0.6884], ["Sr", 0.3202, 0.0079, 0.6238], ["O", 0.2871, 0.8865, 0.7288], ["Sr", 0.6532, 0.1575, 0.556], ["O", 0.2071, 0.3581, 0.53], ["O", 0.3278, 0.4567, 0.8714], ["O", 0.9437, 0.9255, 0.7085], ["O", 0.8201, 0.1385, 0.5298]]}, "definitions": "The barrier for holes is the channel's valence edge less the insulator's, and that for electrons is the insulator's conduction edge less the channel's. By our own rule, the glass's valence edge passes over one filled level for every 20 anions, which in oxides usually puts it 0.2 to 0.7 eV under the highest, and with nitrogen can put it further. Its conduction edge passes over up to as many empty levels that are spread over fewer than ten atoms.", "run_times": ["r²SCAN and HSE06 on the channel's crystal (8 atoms): 8 s on 16 vCPUs (Intel Xeon).", "melt, quench and vibrations of the glass with PET-MAD, 6 runs (101 atoms): 1,729 to 1,789 s each on 4 vCPUs (AMD EPYC).", "r²SCAN relaxation of the glass in the DFT code, 6 runs (101 atoms): 144 to 519 s each on 16 vCPUs (AMD EPYC, Intel Xeon).", "levels of the glass in the DFT code, once with HSE06 and twice with dielectric-dependent PBE0, 6 runs (101 atoms): 299 to 810 s each on 16 vCPUs (AMD EPYC, Intel Xeon).", "melt and quench of the insulator on the channel with PET-MAD, 10 runs (279 atoms): 1,372 to 1,769 s each on 16 vCPUs (AMD EPYC).", "r²SCAN relaxation of the stack in the DFT code, 10 runs (375 atoms): 233 to 799 s each on 16 vCPUs (Intel Xeon)."]}